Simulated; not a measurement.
{"formula": "BaPt2Al3", "space_group": "Cmcm", "property": "relaxed structure and formation energy", "method": {"name": "r²SCAN", "program": "our DFT code", "known_error": "On alloys and other crystals with few anions or none in our tests, it missed measured formation enthalpies by 0.05 eV per atom and volumes by 1.5% on average. Its competing phases and elements may have used one too. Put on one zero, their energies agreed within 0.13 meV per atom in nine of ten, but about one magnetic run in fifty ended in another state."}, "notes": ["A learned potential took the relaxation's first steps, and DFT finished it. No distortion of lower symmetry was looked for, except any that an order of spins or orbitals brings, so the crystal may be unstable against one.", "The values with spin–orbit coupling rest on a further run, with no atom moved. All the others leave it out. In our tests on six compounds, our DFT code and VASP differed by 0.01 eV per atom on average in the coupling's effect on the formation energy.", "The hull is built from a list of measured and predicted phases of these elements, in the same method. Most of those were relaxed by a learned potential and then loosely by DFT, which in a few left the potential's cell as it was.", "In our tests the cohesive energies of 22 transition metals missed by 0.4 eV per atom on average, and a compound carries its elements' errors in proportion.", "The states at the Fermi level are averaged over about 0.1 eV.", "A label such as Al1 counts that element's sites, in the structure's order.", "The formation energy is relative to bcc Ba, fcc Pt and fcc Al.", "Our list of phases has no other structure of this formula, so none was compared."], "structure": {"cell": {"a": 10.9, "b": 8.025, "c": 5.502}, "sites": [["Ba", "4c", 0, 0.1451, 0.25], ["Pt", "8e", 0.3067, 0, 0], ["Al", "4c", 0, 0.5768, 0.25], ["Al", "8g", 0.2012, 0.7764, 0.25]], "relaxed_in": "r²SCAN", "before_relaxation": {"source": "a calculated one from the Alexandria database", "space_group": "Cmcm", "cell": {"a": 10.956, "b": 8.07, "c": 5.539}, "sites": [["Ba", "4c", 0, 0.1478, 0.25], ["Pt", "8e", 0.3063, 0, 0], ["Al", "4c", 0, 0.5764, 0.25], ["Al", "8g", 0.1999, 0.7773, 0.25]]}}, "values": {"formation_energy_eV_per_atom": -0.968, "energy_above_hull_meV_per_atom": 0, "cohesive_energy_eV_per_atom": 5.0, "band_gap_eV": 0.0, "states_at_fermi_level_per_eV_per_atom": 0.34, "unenhanced_sommerfeld_coefficient_mJ_per_K2_per_mol_of_atoms": 0.81, "density_g_per_cm3": 8.4, "volume_Å3_per_atom": 20.05, "magnetic_order": "none", "formation_energy_with_spin_orbit_eV_per_atom": -0.954, "band_gap_with_spin_orbit_eV": 0.0, "states_at_fermi_level_with_spin_orbit_per_eV_per_atom": 0.36, "dimensions_of_bonding": 3, "is_polar": false, "nearest_neighbours_Å": {"Pt–Al": 2.54, "Ba–Al": 3.42}, "neighbours": {"Ba": "11 Al at 3.42 to 3.68 Å, 2 Ba at 3.60 Å and 8 Pt at 3.80 Å", "Pt": "6 Al (2 at 2.54, 2 at 2.59 and 2 at 2.61 Å), 2 Pt at 2.75 Å and 4 Ba at 3.80 Å", "Al1": "4 Pt at 2.59 Å, 4 Al (2 at 2.72 and 2 at 3.01 Å) and 3 Ba (1 at 3.47 and 2 at 3.54 Å)", "Al2": "4 Pt (2 at 2.54 and 2 at 2.61 Å), 3 Al (1 at 2.72 and 2 at 2.98 Å) and 4 Ba (1 at 3.42, 2 at 3.57 and 1 at 3.68 Å)"}, "lowest_mixture_of_other_formulas": [{"formula": "Pt2Al3", "space_group": "P-3m1", "share_of_atoms": 0.417, "formation_energy_eV_per_atom": -1.083, "structure_is_from": "the Materials Project"}, {"formula": "BaPtAl2", "space_group": "Cmcm", "share_of_atoms": 0.333, "formation_energy_eV_per_atom": -0.858, "structure_is_by_analogy": true}, {"formula": "BaPtAl", "space_group": "P2_13", "share_of_atoms": 0.25, "formation_energy_eV_per_atom": -0.92, "structure_is_by_analogy": true}], "energy_above_that_mixture_meV_per_atom": -1}, "notes_on_the_results": {"notes": ["The relaxed crystal is itself among the listed phases, one from Alexandria.", "No lower state came from starting with parallel spins."]}, "run_times": {"relaxation_and_ground_state": ["The learned potential PET-MAD, first guess at the structure, which DFT may not use (12 atoms): 14 s on 4 vCPUs (AMD EPYC).", "Our DFT code, r²SCAN single point, 5 runs (12 atoms): from 13 s (36 k-points, spin-polarised) to 25 s (160 k-points, spin-polarised, light settings) on 4 vCPUs (AMD EPYC), summing to 98 s.", "Our DFT code, r²SCAN relaxation, 2 runs (12 atoms): 15 s (180 k-points, 6 steps) and 17 s (360 k-points, 4 steps) on 16 vCPUs (AMD EPYC).", "Our DFT code, r²SCAN single point with band energies (12 atoms, 192 k-points, bands at 166 k-points): 17 s on 16 vCPUs (AMD EPYC).", "Our DFT code, r²SCAN single point with density of states (12 atoms, 90 k-points, 720-point k-mesh for the density of states): 14 s on 16 vCPUs (AMD EPYC).", "Our DFT code, r²SCAN+SOC single point with density of states (12 atoms, 90 k-points, 720-point k-mesh for the density of states): 31 s on 16 vCPUs (AMD EPYC).", "Together these used 33 vCPU-minutes."]}}